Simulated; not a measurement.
{"formula": "Tl3MnCr2S6", "space_group": "C2/m", "property": "magnetic ground state among collinear orders", "method": {"name": "r²SCAN", "program": "dft", "known_error": "On metals of V to Ni other than oxides and halides in our tests, it told rightly whether a magnet has a net moment or is an antiferromagnet in 82 of 96, made strong magnets' net moments 14% too large on average, and gave moments to 13 of 22 that have no magnetic order. Its competing phases and elements may have used any of our builds. Put on one zero, their energies agreed within 0.13 meV per atom in nine of ten, but about one magnetic run in fifty ended in another state."}, "notes": ["The moments are spins alone, and a site's is that within a sphere whose radius is about 0.4 of its atom's shortest bond.", "A label such as S1 counts that element's sites, in the structure's order.", "The values with spin–orbit coupling rest on a further run, with no atom moved and the spins started along c. All the others leave it out.", "The polarisation is averaged over about 0.1 eV.", "Moments that are too large can reverse the polarisation's sign, as they do in iron.", "In our tests r²SCAN made most magnetic metals' net moments too large, a few by over half. A weak moment can be several times too large, and even a large one may not be real.", "Without a U, r²SCAN can turn an insulating sulfide or selenide with moments into a metal, as r²SCAN did GaV₄S₈ in our tests, though most such metals had no gap in HSE06 either."], "caution": "Some of these results are doubtful; see the notes after them.", "values": {"magnetic_order": "ferromagnetic", "kind_of_order_is_decided_in_this_method": true, "net_moment_μB_per_formula_unit": 10.0, "magnetisation_T": 0.47, "site_moments_μB": {"Mn": 3.83, "Cr": 2.83, "S1": -0.09, "S2": -0.07}, "spin_polarisation_at_fermi_level_percent": 96, "with_spin_orbit": {"sizes_of_spin_moments_μB": {"Mn": 3.82, "Cr": 2.83}, "net_spin_moment_μB_per_formula_unit": 10.0}, "without_it_on_the_same_k_points": {"sizes_of_spin_moments_μB": {"Mn": 3.83, "Cr": 2.83}, "net_spin_moment_μB_per_formula_unit": 10.01}, "list_of_orders": [{"order": "parallel spins", "energy_meV_per_magnetic_atom": 0}, {"order": "spins opposed in none of the Cr–Cr pairs at 3.62 Å and half of the Mn–Mn pairs at 7.63 Å", "energy_meV_per_magnetic_atom": 14.8}, {"order": "spins opposed in none of the Cr–Cr pairs at 3.62 Å and all of the Mn–Mn pairs at 7.63 Å", "energy_meV_per_magnetic_atom": 35}, {"order": "spins opposed in all of the Cr–Cr pairs at 3.62 Å and none of the Mn–Mn pairs at 7.63 Å", "energy_meV_per_magnetic_atom": 48}, {"order": "Cr opposed to Mn", "energy_meV_per_magnetic_atom": 59}]}, "structure": {"cell": {"a": 6.258, "b": 10.879, "c": 7.628, "beta": 105.62}, "sites": [["Tl", "2a", 0, 0, 0], ["Tl", "4g", 0, 0.3345, 0], ["Mn", "2d", 0, 0.5, 0.5], ["Cr", "4h", 0, 0.1668, 0.5], ["S", "4i", 0.2215, 0, 0.6714], ["S", "8j", 0.2274, 0.3305, 0.6766]], "relaxed_in": "r²SCAN", "starting_structure": "a calculated one from the Alexandria database"}, "ground_state": {"method": "r²SCAN", "program": "dft", "energy_above_hull_meV_per_atom": 26}, "notes_on_the_results": {"notes": ["By their coarse meshes of k-points, the list's energies can be several meV off.", "This is the lowest state found from 15 collinear starts. The list's distances and energies, per Mn or Cr atom, are from rougher runs with fewer k-points, on the structure relaxed from parallel spins. With the two compared states relaxed and with the full k-points, the best other state of short period (spins opposed in none of the Cr–Cr pairs at 3.62 Å and all of Mn–Mn at 7.63 Å) lies 33 meV per Mn or Cr atom higher. An order that turns over less often, as with two layers up and two down, or unevenly, as with one spin in four, lies closer to parallel spins, at +14.7 meV per Mn or Cr atom with the full k-points, but isn't counted as the best other state. The list leaves out further states, from +40 up.", "The minority spin has a gap of 0.49 eV, with the Fermi level within 0.05 eV of its lower edge."]}}